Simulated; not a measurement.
{"formula": "MgCo3Al2", "space_group": "P4/mmm", "property": "optical response and colour of a metal", "method": {"name": "r²SCAN", "program": "dft", "known_error": "In our tests on 21 metals, its reflectance near 633 nm missed the measured one by 4 percentage points in the median, but by 19 to 28 in copper, TiN and AuAl₂, and in an earlier test by 38 in VN."}, "notes": ["The spectrum is that of independent particles, without local fields or spin–orbit coupling. The free electrons' damping isn't calculated, but taken as 0.1 eV. The transitions between bands are smeared by 0.1 eV, and their lifetimes, which would smooth peaks and dips, are left out.", "A reflectance is a flat surface's at normal incidence, and the colour is that of its mirror reflection in daylight. They and ε are means over polarisations. The film is free-standing and has that mean ε, and the sunlight is AM1.5G. The sphere is far smaller than the wavelength, and a value for a range is a mean over photon energy.", "These are the figures of the magnetic order that is given, and can change much with that order. The plasma energy and colour can be far off if the moments are false.", "The lowest plasmon is taken as the first energy at which ε₁ rises through zero with an ε₂ under 2, or under 5 if that zero is sharp. The strongest peak of energy loss can lie far higher. Over 8 eV ε₁ often grazes zero, so the plasmon can be many eV wide, and another zero could have counted. Its energy hasn't been tested against measurement.", "The remaining notes are on the crystal's structure and ground state.", "r²SCAN puts the magnetic metals Cr, Fe and Co too low in energy beside many of their compounds, so one that has been made can seem unstable, most of all where that element is among its competing phases."], "caution": "The crystal's structure or ground state is in some doubt; see the notes after the results.", "structure": {"cell": {"a": 2.861, "c": 8.811}, "sites": [["Mg", "1a", 0, 0, 0], ["Co", "1d", 0.5, 0.5, 0.5], ["Co", "2h", 0.5, 0.5, 0.1859], ["Al", "2g", 0, 0, 0.3374]], "relaxed_in": "r²SCAN", "starting_structure": "a calculated one from the Alexandria database"}, "values": {"unscreened_plasma_energy_of_free_electrons_eV": 4.22, "least_unscreened_plasma_energy_over_polarisations_eV": 3.71, "polarisation_of_plasmon_and_onset": "across c", "lowest_plasmon_eV": 17.82, "interband_onset_eV": null, "reflectance_percent": {"450 nm": 48, "550 nm": 53, "633 nm": 53, "650 nm": 52}, "permittivity_at_633_nm": {"ε1": -0.44, "ε2": 19}, "interband_ε2": {"0.5 eV": 25, "0.75 eV": 22, "1 eV": 23, "1.25 eV": 27, "1.5 eV": 21, "2 eV": 19, "3 eV": 7.0, "5 eV": 11}, "plasmonic_quality_−ε1/ε2_at_633_nm": 0.02, "colour_CIELAB": {"L*": 78, "a*": -2, "b*": 5, "C*": 5}, "sunlight_absorbed_by_an_opaque_piece_percent": 45, "daylight_through_a_10_nm_film_percent": 28, "width_of_hyperbolic_range_eV": 0.0, "absorption_of_a_small_sphere_in_water_um2_per_um3": {"400 to 700 nm": 23, "700 to 1350 nm": 6.2}, "mean_interband_ε2_from_800_to_2500_nm": 24}, "ground_state": {"method": "r²SCAN", "program": "dft", "energy_above_hull_meV_per_atom": 111, "magnetic_order": "antiferromagnetic"}, "notes_on_the_results": {"notes": ["The free electrons' plasma energy is 4.22 eV (4.5 across c and 3.7 along c). The plasmon is given for light polarised across c, where the crystal conducts best. That polarisation's ε₁ first rises through zero at 0.96 eV, but with an ε₂ of 21 that is too damped to count as a plasmon. The lowest zero that is sharp, or has little loss, is the plasmon at 17.82 eV.", "Up to 8 eV, the mean ε₂ of the transitions between bands has a local peak of 13 at 5.2 eV. For light polarised across c, the ε₂ of the transitions between bands is already over 1 at 0.3 eV, the lowest energy that is looked at, so no onset is given. A clear window, in which it stays under 1 just above the plasmon, is looked for only where the plasmon lies under 5 eV.", "At 633 nm, by axis, ε is −1.4 + 19i across c and 1.5 + 18i along c. Depending on the polarisation, it reflects 55% across c and 51% along c, a contrast of 4 points.", "Between 0.5 and 5 eV, a small sphere of it in water absorbs with its most prominent peak at 3.00 eV, where its cross-section for each volume is 40 μm² per μm³ and ε is −0.69 + 6.5i for the polarisation that absorbs most. The sphere's plasmon needs ε₁ near −3.5 and a small ε₂.", "From 0.96 eV to 1.54 eV, ε₁ is negative for one polarisation and positive for another, and that is the widest of several such stretches. But to count as hyperbolic it has to be larger in size than ε₂ in both, and no such range is 0.05 eV wide. Within that stretch it comes nearest at 1.21 eV, where ε is 2.8 + 26i across c and −3.8 + 32i along c.", "The remaining notes are on the crystal's structure and ground state.", "DFT often gives a metal weak moments that the real one lacks, so this one's may not be real."]}, "run_times": {"this_property": ["r²SCAN single point with independent-particle optics (12 atoms, 576 k-points, 145 bands, k·p interpolation between the k-points, spin-polarised): 68 s on 16 vCPUs (AMD EPYC)."]}}